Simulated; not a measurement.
{"formula": "BaTiO3", "space_group": "C222_1", "property": "Raman spectrum", "method": {"name": "harmonic modes at Γ, from force constants, Born charges and Raman tensors by perturbation theory in r²SCAN, with Placzek's formula for a powder's areas at 532 nm and 300 K, off resonance", "program": "The DFT code, with our own scripts for the modes, their symmetries and their areas", "known_error": "In our tests on 40 insulators, half of 110 measured Raman lines were met within 1.4%, and nine in ten within 7%; the line of largest area was the one that is measured strongest in 8 of 10 crystals (whose spectra we took from memory), and no efficiency was set against a measured one."}, "notes": ["Strongest means of largest area. Widths aren't calculated, and a narrow line may stand taller.", "A mode whose frequency is imaginary or zero has no Raman strength.", "Only a few kinds of bond are examined in naming a mode's motion, so it may also stretch others.", "Polar modes are given at their transverse frequencies, with only the Raman area that is scattered within about 15 cm⁻¹ of those. Their longitudinal and oblique waves scatter at other frequencies, and are left out of the lines, the total and the shares.", "A negative frequency is an imaginary one.", "The remaining notes are on the crystal's structure and ground state.", "The crystal lies 6 meV per atom above another structure of this formula, a measured one (COD 9016624) in space group R3m.", "A real form can lie above another if it is made at high pressure or temperature. DFT can also misrank two forms, as r²SCAN puts rutile above anatase, and hcp Co above bcc.", "The gap in r²SCAN is typically 20 to 30% too narrow, by our tests."], "caution": "Some of these results are doubtful; see the notes after them.", "values": {"lines_allowed_by_symmetry": 87, "strongest_line_cm-1": 192, "strongest_line_percent_of_area": 18, "strongest_line_efficiency_1e-9_per_cm_per_sr": 990, "total_efficiency_1e-9_per_cm_per_sr": 5400, "lines": [{"frequency_cm-1": -16, "symmetry": "B1", "area_percent_of_strongest": null, "kinetic_energy_and_motion": "Ti 57%, Ba 34%"}, {"frequency_cm-1": 51, "symmetry": "B1", "area_percent_of_strongest": 16, "kinetic_energy_and_motion": "Ba 58%, Ti 22%, O 21%"}, {"frequency_cm-1": 68, "symmetry": "A", "area_percent_of_strongest": 49, "kinetic_energy_and_motion": "Ba 65%, Ti 24%"}, {"frequency_cm-1": 72, "symmetry": "A", "area_percent_of_strongest": 1, "kinetic_energy_and_motion": "Ba 81%"}, {"frequency_cm-1": 83, "symmetry": "B3", "area_percent_of_strongest": "<1", "kinetic_energy_and_motion": "Ba 96%"}, {"frequency_cm-1": 95, "symmetry": "B2", "area_percent_of_strongest": 2, "kinetic_energy_and_motion": "Ba 93%"}, {"frequency_cm-1": 99, "symmetry": "B1", "area_percent_of_strongest": "<1", "kinetic_energy_and_motion": "Ba 87%"}, {"frequency_cm-1": 100, "symmetry": "B3", "area_percent_of_strongest": "<1", "kinetic_energy_and_motion": "Ba 82%"}, {"frequency_cm-1": 102, "symmetry": "A", "area_percent_of_strongest": 7, "kinetic_energy_and_motion": "Ba 99%"}, {"frequency_cm-1": 102, "symmetry": "B2", "area_percent_of_strongest": 1, "kinetic_energy_and_motion": "Ba 84%"}, {"frequency_cm-1": 107, "symmetry": "B1", "area_percent_of_strongest": 10, "kinetic_energy_and_motion": "O 47%, Ba 45%; stretches Ti–O"}, {"frequency_cm-1": 111, "symmetry": "B3", "area_percent_of_strongest": "<1", "kinetic_energy_and_motion": "Ba 96%"}, {"frequency_cm-1": 114, "symmetry": "B2", "area_percent_of_strongest": 4, "kinetic_energy_and_motion": "Ba 96%"}, {"frequency_cm-1": 118, "symmetry": "B1", "area_percent_of_strongest": 23, "kinetic_energy_and_motion": "Ba 83%"}, {"frequency_cm-1": 122, "symmetry": "B3", "area_percent_of_strongest": "<1", "kinetic_energy_and_motion": "Ba 99%"}, {"frequency_cm-1": 123, "symmetry": "A", "area_percent_of_strongest": 3, "kinetic_energy_and_motion": "Ba 99%"}, {"frequency_cm-1": 137, "symmetry": "B1", "area_percent_of_strongest": 11, "kinetic_energy_and_motion": "Ba 52%, O 38%"}, {"frequency_cm-1": 142, "symmetry": "B1", "area_percent_of_strongest": 7, "kinetic_energy_and_motion": "Ti 42%, Ba 36%, O 22%"}, {"frequency_cm-1": 145, "symmetry": "B3", "area_percent_of_strongest": 4, "kinetic_energy_and_motion": "O 91%"}, {"frequency_cm-1": 145, "symmetry": "B1", "area_percent_of_strongest": 1, "kinetic_energy_and_motion": "O 95%"}, {"frequency_cm-1": 149, "symmetry": "B2", "area_percent_of_strongest": 1, "kinetic_energy_and_motion": "O 74%, Ba 21%"}, {"frequency_cm-1": 152, "symmetry": "B2", "area_percent_of_strongest": "<1", "kinetic_energy_and_motion": "O 57%, Ba 32%"}, {"frequency_cm-1": 153, "symmetry": "B3", "area_percent_of_strongest": "<1", "kinetic_energy_and_motion": "O 42%, Ba 41%, Ti 18%"}, {"frequency_cm-1": 160, "symmetry": "A", "area_percent_of_strongest": "<1", "kinetic_energy_and_motion": "O 41%, Ba 33%, Ti 26%"}, {"frequency_cm-1": 161, "symmetry": "B1", "area_percent_of_strongest": "<1", "kinetic_energy_and_motion": "O 47%, Ba 31%, Ti 22%"}, {"frequency_cm-1": 170, "symmetry": "A", "area_percent_of_strongest": 8, "kinetic_energy_and_motion": "O 75%, Ba 15%"}, {"frequency_cm-1": 172, "symmetry": "B1", "area_percent_of_strongest": "<1", "kinetic_energy_and_motion": "O 86%"}, {"frequency_cm-1": 180, "symmetry": "B3", "area_percent_of_strongest": "<1", "kinetic_energy_and_motion": "O 90%"}, {"frequency_cm-1": 187, "symmetry": "B2", "area_percent_of_strongest": "<1", "kinetic_energy_and_motion": "O 93%"}, {"frequency_cm-1": 188, "symmetry": "B3", "area_percent_of_strongest": "<1", "kinetic_energy_and_motion": "Ti 59%, O 35%"}, {"frequency_cm-1": 192, "symmetry": "A", "area_percent_of_strongest": 100, "kinetic_energy_and_motion": "O 73%, Ti 24%"}, {"frequency_cm-1": 206, "symmetry": "B3", "area_percent_of_strongest": 4, "kinetic_energy_and_motion": "Ti 55%, O 40%"}, {"frequency_cm-1": 212, "symmetry": "B2", "area_percent_of_strongest": 1, "kinetic_energy_and_motion": "O 50%, Ti 45%; stretches Ti–O"}, {"frequency_cm-1": 224, "symmetry": "B2", "area_percent_of_strongest": 1, "kinetic_energy_and_motion": "Ti 59%, O 40%"}, {"frequency_cm-1": 229, "symmetry": "B1", "area_percent_of_strongest": "<1", "kinetic_energy_and_motion": "O 100%"}, {"frequency_cm-1": 238, "symmetry": "B2", "area_percent_of_strongest": "<1", "kinetic_energy_and_motion": "O 55%, Ti 42%"}, {"frequency_cm-1": 240, "symmetry": "A", "area_percent_of_strongest": 81, "kinetic_energy_and_motion": "O 60%, Ti 38%"}, {"frequency_cm-1": 240, "symmetry": "B1", "area_percent_of_strongest": "<1", "kinetic_energy_and_motion": "O 65%, Ti 33%"}, {"frequency_cm-1": 246, "symmetry": "B3", "area_percent_of_strongest": 2, "kinetic_energy_and_motion": "O 64%, Ti 35%"}, {"frequency_cm-1": 258, "symmetry": "B2", "area_percent_of_strongest": 2, "kinetic_energy_and_motion": "Ti 51%, O 46%"}, {"frequency_cm-1": 269, "symmetry": "A", "area_percent_of_strongest": 5, "kinetic_energy_and_motion": "O 99%"}, {"frequency_cm-1": 273, "symmetry": "B3", "area_percent_of_strongest": 1, "kinetic_energy_and_motion": "O 97%"}, {"frequency_cm-1": 288, "symmetry": "B1", "area_percent_of_strongest": 2, "kinetic_energy_and_motion": "O 65%, Ti 34%"}, {"frequency_cm-1": 289, "symmetry": "B3", "area_percent_of_strongest": "<1", "kinetic_energy_and_motion": "O 50%, Ti 48%; stretches Ti–O"}, {"frequency_cm-1": 299, "symmetry": "A", "area_percent_of_strongest": 13, "kinetic_energy_and_motion": "O 77%, Ti 23%"}, {"frequency_cm-1": 303, "symmetry": "B1", "area_percent_of_strongest": "<1", "kinetic_energy_and_motion": "O 53%, Ti 45%"}, {"frequency_cm-1": 309, "symmetry": "B2", "area_percent_of_strongest": "<1", "kinetic_energy_and_motion": "O 79%, Ti 21%"}, {"frequency_cm-1": 317, "symmetry": "B3", "area_percent_of_strongest": "<1", "kinetic_energy_and_motion": "O 78%, Ti 22%"}, {"frequency_cm-1": 327, "symmetry": "A", "area_percent_of_strongest": 11, "kinetic_energy_and_motion": "Ti 60%, O 40%; stretches Ti–O"}, {"frequency_cm-1": 330, "symmetry": "A", "area_percent_of_strongest": 28, "kinetic_energy_and_motion": "O 71%, Ti 29%; stretches Ti–O"}, {"frequency_cm-1": 332, "symmetry": "B1", "area_percent_of_strongest": 3, "kinetic_energy_and_motion": "O 56%, Ti 43%; stretches Ti–O"}, {"frequency_cm-1": 336, "symmetry": "B2", "area_percent_of_strongest": "<1", "kinetic_energy_and_motion": "O 67%, Ti 33%; stretches Ti–O"}, {"frequency_cm-1": 350, "symmetry": "B3", "area_percent_of_strongest": "<1", "kinetic_energy_and_motion": "O 79%, Ti 21%; stretches Ti–O"}, {"frequency_cm-1": 367, "symmetry": "B1", "area_percent_of_strongest": "<1", "kinetic_energy_and_motion": "Ti 51%, O 48%"}, {"frequency_cm-1": 385, "symmetry": "A", "area_percent_of_strongest": "<1", "kinetic_energy_and_motion": "O 87%"}, {"frequency_cm-1": 389, "symmetry": "A", "area_percent_of_strongest": 1, "kinetic_energy_and_motion": "O 77%, Ti 23%"}, {"frequency_cm-1": 389, "symmetry": "B2", "area_percent_of_strongest": "<1", "kinetic_energy_and_motion": "O 93%"}, {"frequency_cm-1": 391, "symmetry": "B1", "area_percent_of_strongest": "<1", "kinetic_energy_and_motion": "O 97%"}, {"frequency_cm-1": 396, "symmetry": "B3", "area_percent_of_strongest": "<1", "kinetic_energy_and_motion": "O 90%"}, {"frequency_cm-1": 415, "symmetry": "B3", "area_percent_of_strongest": "<1", "kinetic_energy_and_motion": "O 96%"}, {"frequency_cm-1": 431, "symmetry": "B2", "area_percent_of_strongest": "<1", "kinetic_energy_and_motion": "O 93%"}, {"frequency_cm-1": 431, "symmetry": "A", "area_percent_of_strongest": 2, "kinetic_energy_and_motion": "O 79%, Ti 20%"}, {"frequency_cm-1": 434, "symmetry": "B3", "area_percent_of_strongest": "<1", "kinetic_energy_and_motion": "O 92%"}, {"frequency_cm-1": 435, "symmetry": "B1", "area_percent_of_strongest": "<1", "kinetic_energy_and_motion": "O 87%"}, {"frequency_cm-1": 440, "symmetry": "B2", "area_percent_of_strongest": "<1", "kinetic_energy_and_motion": "Ti 57%, O 43%"}, {"frequency_cm-1": 449, "symmetry": "B1", "area_percent_of_strongest": "<1", "kinetic_energy_and_motion": "O 78%, Ti 22%"}, {"frequency_cm-1": 463, "symmetry": "B2", "area_percent_of_strongest": "<1", "kinetic_energy_and_motion": "O 67%, Ti 33%"}, {"frequency_cm-1": 464, "symmetry": "B3", "area_percent_of_strongest": "<1", "kinetic_energy_and_motion": "O 95%; stretches Ti–O"}, {"frequency_cm-1": 466, "symmetry": "A", "area_percent_of_strongest": 4, "kinetic_energy_and_motion": "O 67%, Ti 32%"}, {"frequency_cm-1": 476, "symmetry": "A", "area_percent_of_strongest": 10, "kinetic_energy_and_motion": "O 91%; stretches Ti–O"}, {"frequency_cm-1": 485, "symmetry": "B2", "area_percent_of_strongest": 1, "kinetic_energy_and_motion": "O 84%, Ti 16%; stretches Ti–O"}, {"frequency_cm-1": 490, "symmetry": "B1", "area_percent_of_strongest": 4, "kinetic_energy_and_motion": "O 98%; stretches Ti–O"}, {"frequency_cm-1": 492, "symmetry": "B3", "area_percent_of_strongest": "<1", "kinetic_energy_and_motion": "O 70%, Ti 29%; stretches Ti–O"}, {"frequency_cm-1": 495, "symmetry": "A", "area_percent_of_strongest": 2, "kinetic_energy_and_motion": "O 81%, Ti 19%; stretches Ti–O"}, {"frequency_cm-1": 495, "symmetry": "B2", "area_percent_of_strongest": 2, "kinetic_energy_and_motion": "O 93%; stretches Ti–O"}, {"frequency_cm-1": 496, "symmetry": "B1", "area_percent_of_strongest": 2, "kinetic_energy_and_motion": "O 85%; stretches Ti–O"}, {"frequency_cm-1": 538, "symmetry": "B3", "area_percent_of_strongest": "<1", "kinetic_energy_and_motion": "O 89%; stretches Ti–O"}, {"frequency_cm-1": 552, "symmetry": "A", "area_percent_of_strongest": 68, "kinetic_energy_and_motion": "O 78%, Ti 21%; stretches Ti–O"}, {"frequency_cm-1": 555, "symmetry": "B1", "area_percent_of_strongest": "<1", "kinetic_energy_and_motion": "O 74%, Ti 26%; stretches Ti–O"}, {"frequency_cm-1": 566, "symmetry": "B2", "area_percent_of_strongest": "<1", "kinetic_energy_and_motion": "O 62%, Ti 38%; stretches Ti–O"}, {"frequency_cm-1": 636, "symmetry": "A", "area_percent_of_strongest": 35, "kinetic_energy_and_motion": "O 90%; stretches Ti–O"}, {"frequency_cm-1": 637, "symmetry": "B2", "area_percent_of_strongest": 2, "kinetic_energy_and_motion": "O 84%, Ti 16%; stretches Ti–O"}, {"frequency_cm-1": 669, "symmetry": "B3", "area_percent_of_strongest": "<1", "kinetic_energy_and_motion": "O 77%, Ti 22%; stretches Ti–O"}, {"frequency_cm-1": 702, "symmetry": "B1", "area_percent_of_strongest": "<1", "kinetic_energy_and_motion": "O 90%; stretches Ti–O"}, {"frequency_cm-1": 750, "symmetry": "B2", "area_percent_of_strongest": 4, "kinetic_energy_and_motion": "O 86%; stretches Ti–O"}, {"frequency_cm-1": 779, "symmetry": "B3", "area_percent_of_strongest": "<1", "kinetic_energy_and_motion": "O 95%; stretches Ti–O"}, {"frequency_cm-1": 790, "symmetry": "A", "area_percent_of_strongest": "<1", "kinetic_energy_and_motion": "O 93%; stretches Ti–O"}], "optical_modes_by_where_symmetry_allows_them": {"Raman": "21A", "Raman and infrared": "23B1 + 21B2 + 22B3"}, "mean_electronic_permittivity": 5.17}, "measured": ["Measured on BaTiO3 (tetragonal perovskite, P4mm): electronic permittivity 5.3 (single crystal, ellipsometry).", "Measured on BaTiO3 (P4mm): electronic permittivity 5.76 (approximate, square of visible refractive index 2.4)."], "structure": {"cell": {"a": 5.764, "b": 9.914, "c": 13.987}, "sites": [["Ba", "4b", 0, 0.0009, 0.25], ["Ba", "8c", 0.0146, 0.3343, 0.0966], ["Ti", "4a", 0.0271, 0, 0], ["Ti", "8c", 0.0237, 0.3314, 0.8461], ["O", "4b", 0, 0.5208, 0.25], ["O", "8c", 0.0004, 0.1644, 0.9196], ["O", "8c", 0.2244, 0.2557, 0.7532], ["O", "8c", 0.2473, 0.0822, 0.0806], ["O", "8c", 0.2489, 0.0844, 0.4191]], "relaxed_in": "r²SCAN", "starting_structure": "a calculated one from the Materials Project"}, "ground_state": {"method": "r²SCAN", "program": "dft", "energy_above_hull_meV_per_atom": 6, "magnetic_order": "none"}, "notes_on_the_results": {"notes": ["The line at 240 cm⁻¹ is 81% as strong as the strongest, so a small error could make them change places.", "In the vibration at 192 cm⁻¹, with the largest move of an atom taken as 0.1 Å, the first-order changes of length include −0.04 to +0.09 Å for Ti–O (1.86 to 2.13 Å long, and changing most at 2.13) and −0.08 to +0.07 Å for Ba–O (2.80 to 3.03 Å long, and changing most at 2.85).", "For the three strongest lines, the sites with at least 15% of the kinetic energy are: O3 (32%), Ti2 (22%) and O2 (20%) in the A line at 192 cm⁻¹; Ti2 (35%), O3 (23%) and O5 (19%) in the A line at 240 cm⁻¹; O4 (36%), O5 (29%) and Ti2 (21%) in the A line at 552 cm⁻¹. An element's sites are numbered in the structure's order.", "With a least direct gap of only 2.51 eV in r²SCAN, the Raman strengths are rough, and in our test a gap of 1.2 eV gave ZnO the wrong strongest line. They grow fast as a gap narrows, so any error in the gap shows in them, and a laser of 2.33 eV that is near the real gap, or above it, gives other strengths, by resonance.", "The lowest frequency is too near zero to tell whether the crystal would distort, since for such a vibration a real one under 25 cm⁻¹ can't be told from an imaginary one.", "Its harmonic spectrum, by frozen waves, has a mode of 15i cm⁻¹ at Γ, so the crystal may distort at 0 K, and all of this is for the undistorted structure."]}, "run_times": {"this_property": ["r²SCAN DFPT Γ-point phonons, permittivity and Born charges with their ground state (30 atoms, 48 k-points, further k-points of its own for the field's response): 2.5 min on 16 vCPUs (AMD EPYC).", "r²SCAN DFPT Γ-point phonons with their ground state (30 atoms, 192 k-points): 8.7 min on 16 vCPUs (AMD EPYC).", "r²SCAN DFPT Raman tensors and χ⁽²⁾ with their ground state (30 atoms, 32 k-points, further k-points of its own for the field's response): 4.0 min on 16 vCPUs (AMD EPYC).", "Together these used 4.0 vCPU-hours."]}}